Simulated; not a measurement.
{"formula": "Ba2ZnSbN", "space_group": "P2_1/m", "property": "orbital make-up of the electronic states", "method": {"name": "r²SCAN+rVV10, with Löwdin's projections of the states", "program": "our DFT code", "known_error": "In our tests on 61 crystals, our DFT code and VASP agreed within 0.05 eV on a centre and 1 point on a share nine times in ten, but another choice of orbitals often changes a share by 10 to 60% of itself, and typically moves a centre by 0.1 eV, or by 0.3 for an early metal's d and 0.7 for a metal's p."}, "notes": ["Our DFT code projects the states on free atoms' orbitals, made orthogonal by Löwdin's method, and our own script averages over energy, so counts and shares are approximate.", "A shell's centre is the mean energy of the middle 80% of its filled states, over all its element's atoms, and its marks are the means around their 10% and 90% points. Its count includes its share of the bonds, so a formally empty shell has one too.", "What a shell has below the lowest energy that is counted, as in the 2s bands of N, O and F, is left out, so its count can be short.", "In our tests against measurement (in arXiv:1505.05245 and arXiv:2007.11150), r²SCAN put the d states of Zn and Cd 1.6 to 3.2 eV too high.", "Energies are from the valence-band top, and states are counted down to −12 eV, or −17 for Ba 5p, Zn 3d and Sb 5s. A shell may have gaps between its marks, so its centre is a mean and needn't be a level. Weight in a distant band can pull a mark far out, and the centre too.", "The shares of the highest filled and the lowest empty state are means over any states that are degenerate with them. Those within 0.3 eV can differ, since a flatter band nearby can outweigh that state.", "The rest of the states lies in shells that aren't named, such as most elements' outer s, or in no orbital, as between the atoms. Most metals' empty p shells aren't projected on, so their neighbours' counts and shares take in part of that weight.", "The empty d shell of Ba is projected on for the shares, and not for the counts.", "The d shell of Ba is wide enough to take in part of the neighbours' states, so its weight in the filled states can be too high.", "These states are calculated without spin–orbit coupling, which would split Ba 5p and Sb 5p.", "The remaining notes are on the crystal's structure and ground state.", "Without spin–orbit coupling, a narrow gap in r²SCAN+rVV10 of a compound of Sb, Te, Hg or Tl can be too wide as well as too narrow."], "values": {"filled_shells": {"Ba 5p": {"electrons_per_atom": 6.0, "centre_eV": -13.22, "lower_mark_eV": -14.0, "upper_mark_eV": -12.3}, "Zn 3d": {"electrons_per_atom": 9.9, "centre_eV": -7.14, "lower_mark_eV": -7.3, "upper_mark_eV": -7.0}, "Sb 5s": {"electrons_per_atom": 1.8, "centre_eV": -8.95, "lower_mark_eV": -9.4, "upper_mark_eV": -6.0}, "Sb 5p": {"electrons_per_atom": 4.7, "centre_eV": -1.83, "lower_mark_eV": -3.9, "upper_mark_eV": -0.9}, "N 2p": {"electrons_per_atom": 4.7, "centre_eV": -1.65, "lower_mark_eV": -3.4, "upper_mark_eV": -0.9}}, "shares_within_0.3_eV_of_the_valence_band_top_percent": {"Sb 5p": 60, "N 2p": 24, "Ba 5d": 7, "Zn 3d": 3, "Sb 5s": 1, "the rest": 5}, "shares_within_0.3_eV_of_the_conduction_band_bottom_percent": {"Ba 5d": 79, "N 2p": 4, "Sb 5p": 2, "the rest": 15}, "shares_of_the_highest_filled_state_percent": {"Sb 5p": 66, "N 2p": 25, "Zn 3d": 3, "the rest": 5}, "shares_of_the_lowest_empty_state_percent": {"Ba 5d": 78, "N 2p": 3, "Sb 5p": 1, "the rest": 17}}, "structure": {"cell": {"a": 7.335, "b": 4.35, "c": 9.362, "beta": 108.84}, "sites": [["Ba", "2e", 0.1893, 0.25, 0.3709], ["Ba", "2e", 0.201, 0.25, 0.9654], ["Zn", "2e", 0.5541, 0.25, 0.7582], ["Sb", "2e", 0.6644, 0.25, 0.3005], ["N", "2e", 0.8281, 0.25, 0.831]], "relaxed_in": "r²SCAN+rVV10", "starting_structure": "a calculated one from the Alexandria database"}, "ground_state": {"method": "r²SCAN+rVV10", "program": "our DFT code", "energy_above_hull_meV_per_atom": 0, "magnetic_order": "none"}, "notes_on_the_results": {"notes": ["The highest energy at which Ba 5p holds most of the states is −11.92 eV, and the next band begins 2.45 eV above that."]}, "run_times": {"this_property": ["Our DFT code, r²SCAN+rVV10 single point with density of states, 2 runs (10 atoms, 140 k-points, 728-point k-mesh for the density of states): 31 to 38 s each on 16 vCPUs (AMD EPYC).", "Of these, the runs added for the analysis of the shells (methods run: r²SCAN+rVV10) used 10 vCPU-minutes.", "Of these, the runs added for the analysis of the band edges (methods run: r²SCAN+rVV10) used 8.3 vCPU-minutes.", "A calculation may also rest on runs that weren't added for it."]}}